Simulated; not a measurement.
{"formula": "Pr2(C2O4)3·6H2O", "space_group": "P2_1/c", "property": "refractive index and optical absorption", "method": {"name": "r²SCAN+rVV10 by independent particles, moved to HSE06's gap, without excitons, local fields, phonons or spin–orbit coupling", "program": "our DFT code", "known_error": "We have no test with 4f electrons held in the core, and in our tests on 54 other crystals with direct gaps over 1.2 eV, it missed the refractive index measured below the gap by 3% on average."}, "notes": ["Local fields, which are strong in a molecule or a molecular ion, would lower the index most along its bonds, and can halve the birefringence, though they hardly changed a carbonate's. The 4f electrons of Pr are held in the core, so every transition from or to them is missing, and the real crystal can absorb light below these onsets.", "Coordinates of k are in the reciprocal axes of the conventional cell.", "The remaining notes are on the crystal's structure and ground state.", "Pr is calculated as trivalent, with its 4f electrons held in the core, so their moment and levels are left out. Its PAW file is pslibrary's, regenerated with an added f projector that was set by agreement with VASP.", "Pr's filled 4f level can really lie above the anions' bands, and narrow the gap greatly.", "The gap in r²SCAN+rVV10 is usually too narrow, unless a real 4f level lies inside it."], "values": {"refractive_index_at_long_wavelengths": 1.6, "electronic_permittivity": 2.56, "refractive_index_at_589_nm": 1.62, "refractive_index_at_589_nm_by_polarisation": {"along b": 1.56, "at 13° from c": 1.6, "at 21° from a": 1.68}, "birefringence_at_long_wavelengths": 0.112, "birefringence_at_589_nm": 0.119, "abbe_number": 52, "onset_of_direct_absorption_at_1_per_μm_eV": 5.54, "onset_above_band_gap_eV": 0.28, "onset_of_direct_absorption_at_10_per_μm_eV": 6.29, "direct_absorption_at_589_nm_per_μm": 0, "efficiency_of_an_ideal_solar_cell_0.5_μm_thick_by_direct_absorption_percent": 0.0}, "structure": {"cell": {"a": 9.855, "b": 8.006, "c": 10.101, "beta": 98.24}, "sites": [["Pr", "4e", 0.1856, 0.1027, 0.4397], ["H", "4e", 0.1328, 0.7258, 0.4769], ["H", "4e", 0.2555, 0.0792, 0.103], ["H", "4e", 0.2663, 0.7238, 0.4025], ["H", "4e", 0.3761, 0.5088, 0.4229], ["H", "4e", 0.406, 0.1398, 0.097], ["H", "4e", 0.3885, 0.5669, 0.2781], ["C", "4e", 0.023, 0.5828, 0.6657], ["C", "4e", 0.0835, 0.0888, 0.736], ["C", "4e", 0.4928, 0.522, 0.0735], ["O", "4e", 0.0047, 0.1699, 0.9381], ["O", "4e", 0.0557, 0.0081, 0.6277], ["O", "4e", 0.1273, 0.4949, 0.698], ["O", "4e", 0.1879, 0.175, 0.7663], ["O", "4e", 0.185, 0.7113, 0.918], ["O", "4e", 0.3137, 0.1356, 0.0455], ["O", "4e", 0.3762, -0.0036, 0.6077], ["O", "4e", 0.4034, 0.604, 0.3719], ["O", "4e", 0.4025, 0.0724, 0.3526]], "relaxed_in": "r²SCAN+rVV10", "starting_structure": "a measured one from the Crystallography Open Database"}, "ground_state": {"method": "r²SCAN+rVV10", "program": "our DFT code", "energy_above_hull_meV_per_atom": 29, "magnetic_order_without_4f_moments": "none"}, "notes_on_the_results": {"notes": ["Every transition is moved up by 1.33 eV, which makes the least direct gap 5.26 eV, as in HSE06. That is also its band gap.", "The transition across r²SCAN+rVV10's least direct gap, at the zone-boundary point k = (0.5, 0, 0), is forbidden or nearly so: its Kane energy 2|p|²/m is under 0.01 eV. The first transition at that point whose mean Kane energy is 1 eV or more lies 2.03 eV higher.", "Some polarisation reaches 1 per μm at 5.32 eV, and at 5.82 eV all of them do, a spread of 0.50 eV. The first polarisation lies at 41° from c and the last along b, 90° apart. In between, the strongest absorption falls back to 0.85 per μm, at 5.44 eV.", "Up to 12 eV, the mean ε₂, smoothed by 0.1 eV, has peaks of 1.5 at 6.6 eV, 1.5 at 7.2 eV, 3.3 at 9.6 eV and 2.7 at 10.4 eV.", "The onsets share the error of HSE06's gap. In our tests on crystals other than halides to which it gave 4 to 6 eV, HSE06 missed 14 measured band gaps by 0.4 eV on average, nearly always too narrow, and 28 edges of absorption by as much, either way."]}, "run_times": {"this_property": ["Our DFT code, HSE06 single point with band energies (76 atoms, 8 k-points, bands at 4 k-points): 5.5 min on 32 vCPUs (AMD EPYC).", "Our DFT code, r²SCAN+rVV10 single point with independent-particle optics (76 atoms, 24 k-points, 12-point k-mesh for the optics, 374 bands, k·p interpolation between the k-points): 62 s on 16 vCPUs (AMD EPYC).", "Our DFT code, r²SCAN+rVV10 single point with independent-particle optics (76 atoms, 24 k-points, 1 k-point for the optics, 136 empty bands): 68 s on 16 vCPUs (AMD EPYC).", "Together these used 3.5 vCPU-hours."]}}